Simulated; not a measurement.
{"formula": "LaAlO3", "space_group": "R-3c", "property": "point defect", "of": {"defect": "Si on Al's site"}, "method": {"name": "r²SCAN supercell at one k-point, searched from several starting structures in PBEsol, corrected for its size, and set against HSE06's band edges", "program": "VASP 6.6.1, with our DFT code for the band edges and the permittivity, and pydefect 0.10.1 for the correction", "known_error": "Twenty donors' levels were 0.15 eV from measured ones on average, but the seven deeper than 0.1 eV were 0.4 off and the worst 1.4; formation energies were 0.5 eV off for Schottky and Frenkel pairs, nearly all in halides, and a like calculation of neutral oxygen vacancies was 0.8 eV off."}, "notes": ["Charges from +1 to −1 were calculated, in a supercell of 80 atoms whose images lie 10.7 Å apart. There, at one mean-value k-point, away from Γ, VASP relaxed nine defect structures with PBEsol, and then, with r²SCAN, the best at each charge that the defect held. A relaxation stops, often at its first step in the second functional, once it is predicted to gain under 4 meV more in the first or 8 meV in the second, and that gain is counted. One that runs out of steps may have up to 50 meV left. The size correction (after Kumagai and Oba) uses a static permittivity of 26 to 29 by axis.", "The remaining notes are on the crystal's structure and ground state.", "The gap in r²SCAN is typically 20 to 30% too narrow, by our tests."], "caution": "Some of these results are doubtful; see the notes after them.", "structure": {"cell": {"a": 5.368, "c": 13.11}, "sites": [["La", "6a", 0, 0, 0.25], ["Al", "6b", 0, 0, 0], ["O", "18e", 0.4704, 0, 0.25]], "relaxed_in": "r²SCAN", "starting_structure": "a measured one from the Crystallography Open Database"}, "values": {"host_band_gap_eV": 5.31, "stable_charges": [1, 0], "further_charges_may_be_stable": true, "transition_levels": [{"charges": "+1/0", "above_valence_band_eV": null, "below_conduction_band_eV": null}], "formation_energy_with_fermi_level_at_valence_band_top_eV": {"+1": -2.96, "0": null}, "formation_energy_with_fermi_level_in_mid_gap_eV": -0.3, "growth_for_these_energies": {"favours_the_defect": "most", "chemical_potentials_from_elements_at_0_K_eV": {"Si": 0.0, "Al": -1.28}, "in_equilibrium_with": ["elemental Si", "solid La₂Si₂O₇ from the Materials Project", "solid La₂SiO₅ from the Materials Project"]}, "unpaired_electrons": {"+1": 0, "0": 1}}, "ground_state": {"method": "r²SCAN", "program": "our DFT code", "energy_above_hull_meV_per_atom": 0, "magnetic_order": "none"}, "notes_on_the_results": {"notes": ["Aligned by the mean electrostatic potential, HSE06's valence-band top lies 0.78 eV below r²SCAN's, and its conduction-band bottom 0.15 eV above r²SCAN's, whose gap is 4.38 eV with the supercell's settings. Unless it is said below, a deep level stays put while those edges move, so its depth changes by that edge's shift.", "With r²SCAN, VASP also ran the states that are stable or nearly so in a larger supercell, of 200 atoms whose images lie 14.2 Å apart, but at a charge of 0, a carrier that was held in the first cell didn't stay localised there. So they all keep the first cell's energies, of which that state's is less sure than usual. In the larger cell the trapped electron spread out. So it isn't settled that the electron traps itself, and its trapped structure may come from the first cell's small size.", "It isn't known whether the defect can turn negative.", "At a charge of +1, it has 6 O at 1.81 Å, where Al had 6 O at 1.90 Å. At a charge of 0 the defect has the localised electron. 92% of its orbital is on one La. The La's 12 bonds to O, of 2.53 to 2.82 Å, lengthen by between 0.00 and 0.15 Å.", "Much of the conduction-band bottom lies on La, whose 4f levels r²SCAN misplaces, so the defect's levels are less sure than usual. At a charge of −1 the extra electrons spread widely from each of the search's usual starting structures that settled in PBEsol, whose conduction band lies too low. So three distorted starting structures were relaxed again at a k-point where that band lies 0.26 eV higher. None gave a settled structure with those electrons localised in the gap. A DX centre isn't ruled out.", "These further numbers aren't settled. The distortion that traps the electron costs 1.04 eV, so that its light would peak at 4.21 eV.", "At a charge of 0 the electron settles on La, whose empty 4f levels r²SCAN puts too low, so that charge's energy and levels aren't settled.", "These numbers aren't settled, and are only for information. With the Fermi level at the valence-band top, the formation energy came out at 2.30 eV at a charge of 0. A localised carrier's energy is from an orbital of the distorted cell without it, and moves with its band edge from r²SCAN to HSE06. Counted from the valence-band top, the runs put the level (+1/0) at 5.25 eV.", "O₂ is taken as no richer than at 1000 K and 1 bar, and all else is at 0 K. With the Fermi level less than 2.96 eV above the valence-band top its energy is below zero, so it would form until it had pushed the Fermi level back.", "Only the nearest neighbours are listed, so longer bonds may be left out. HSE06 often makes so wide a gap too narrow, by a few tenths of an eV or, in the widest, by over 2 eV, so levels may lie further from one edge or both than is given, and one just inside the true gap may be missed. The edges' error also passes into the formation energies of charged states, and of those with a shallow or localised carrier."]}, "run_times": {"this_property": ["Our DFT code, r²SCAN single point (10 atoms, 108 k-points): 4 s on 4 vCPUs (AMD EPYC).", "Our DFT code, HSE06 single point with band energies (10 atoms, 4×4×4 k-mesh, bands at 1 k-point): 13 s on 16 vCPUs (AMD EPYC).", "Our DFT code, r²SCAN single point with band energies (10 atoms, 6×6×6 k-mesh, bands at 4 k-points): 5 s on 4 vCPUs (AMD EPYC).", "Our DFT code, r²SCAN DFPT Γ-point phonons, permittivity and Born charges with their ground state (10 atoms, 108 k-points, further k-points of its own for the field's response): 20 s on 16 vCPUs (Intel Xeon).", "pydefect, finite-size charge corrections, 13 runs: 2 to 6 s each on 4 vCPUs, summing to 38 s.", "Its runs, timed or not, include those on the perfect crystal, and any on an element, but not those behind its hull of competing phases."]}}